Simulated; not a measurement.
{"conductor": "Cu (fcc)", "boundary": "Σ11 (113)[1-10] symmetric tilt boundary", "disorientation_deg": 50.5, "guest": "Si", "series": ["The resistance that guests add to the Σ11 (113)[1-10] symmetric tilt boundary of Cu (fcc)", "The resistance that Si adds to conductors' grain boundaries"], "method": "Landauer transmission at zero bias between two semi-infinite perfect crystals, from plane-wave PAW DFT in our DFT code, in r²SCAN, PBEsol and LAK (the meta-GGA of Lebeda, Aschebrock and Kümmel), all on one structure. The junction's potential comes from a slab of 90 atoms, with about 15 Å or more of each crystal, k-points that span 38 Å or more, a Gaussian smearing of 0.1 eV and no search for lower electronic states. Each crystal's potential comes from a bulk run of its own. The plane waves fade out smoothly around 450 eV in r²SCAN, 360 eV in PBEsol and 570 eV in LAK. The conductance per area, G, is averaged over the electrons' energies at 300 K, with the atoms at rest, and is summed over 1,843 inequivalent k-points in r²SCAN, which the program refined. With G₁ and G₂ the perfect crystals' ballistic conductances, the specific resistance is 1/G − (1/G₁ + 1/G₂)/2, a formula that takes the arriving electrons' directions to be randomised. 1 fΩ m² is 10⁻¹⁵ Ω m². Those sizes and methods are of the cell with 4.72 guests per nm². The clean boundary has the same cutoffs, in its own repeat.", "structure_found_by": "The clean boundary is flat, ordered and at 0 K. 2,376 trials on interatomic potentials, ranked by the learned potential PET-MAD, proposed its forms. r²SCAN relaxed the best in a periodic bicrystal, whose boundaries are about 12 Å apart, and this is the lowest that ended soundly, or the simplest that ties with it. It was then set between two perfect crystals at r²SCAN's lattice, which were held at the offset of that bicrystal's grains, and r²SCAN relaxed the 18 Å between them again, in a slab with about 7 Å or more of each. At 1.18 guests per nm², a learned potential proposed the guest's sites, r²SCAN relaxed 5 of them, and the lowest sound one was taken. Each denser cell starts from that site in a smaller repeat, with no new search, so it needn't be the lowest form at its coverage, and whether it would form wasn't calculated. Every cell was relaxed as a bicrystal with guests at one of its two boundaries, whose grains could part and slide, and then between perfect crystals as the clean one was. The guests are an ordered array, and not a random one. The dilute guest had no moment over 0.1 μB, so no cell has spin.", "tests": "On 15 ordered grain boundaries in 11 conductors, 25 Å of each crystal in the slab changed the resistance by at most 0.5%. Relaxing a region about 10 Å thicker around each of those boundaries changed its resistance by at most 2%. As a second code, SIESTA with TBtrans repeated 200 of our smaller ordered boundaries in PBEsol, on the same structures and by the same formula. Of those, 95 had a guest, and 183 were drawn at random. It gave no result on 2 more. Our DFT code's whole resistance differed from SIESTA's by a median 1.3%, and by at most 20%. In seven null tests, in which the guest was the host's own atom in a shaken supercell, the resistance came within 1.5% of the clean boundary's, and our margin for a real change is twice that. Without the refined run, what the guests add in the main method moved by a median 0.2% of the clean boundary's resistance, and by at most 3%, in 51 cells of 19 cases. A null test at copper's coherent twin was then 3.6% off, so without that run the margin is 7% at a boundary that reflects under a tenth.", "lab_check": "We found no usable measurement of what a known amount of an impurity adds to a boundary's resistance. On elemental metals' clean boundaries this method missed its lab check, as in earlier studies, since real polycrystals resisted up to several times as much.", "the_dilute_site": {"about": "In r²SCAN, PBEsol and RPBE, on r²SCAN's structures, scaled to each method's lattice, at a fixed length and at 0 K. A negative energy favours the boundary over the guest's lowest site in the bulk. In 20 tests, twice the area moved such an energy by about 0.04 eV on average (3 to 6% of the mean size), and by 0.2 eV at most. The lab check above isn't of these energies.", "sort": "in place of Cu", "distance_from_the_boundary's_plane_A": 1.22, "segregation_energy_eV": {"r²SCAN": -0.08, "PBEsol": -0.09, "RPBE": -0.06}}, "by_coverage": [{"guests_per_nm2": 1.18, "guests'_spacing_along_their_rows_and_between_those_A": [9.8, 8.7], "doubts": ["Some of these results are doubtful; see the notes after them."], "results": {"r²SCAN": {"specific_resistance_fOhm_m2": 0.122, "conductance_per_fOhm_m2": 0.9961, "perfect_crystal's_ballistic_conductance_per_fOhm_m2": 1.13, "percent_of_channels_reflected": 12.2, "program's_estimate_of_the_k_sum's_error_in_the_conductance_percent": 0.3}, "PBEsol": {"specific_resistance_fOhm_m2": 0.118, "conductance_per_fOhm_m2": 1.002, "perfect_crystal's_ballistic_conductance_per_fOhm_m2": 1.14, "percent_of_channels_reflected": 11.8, "program's_estimate_of_the_k_sum's_error_in_the_conductance_percent": 0.5}, "LAK": {"specific_resistance_fOhm_m2": 0.128, "conductance_per_fOhm_m2": 0.9885, "perfect_crystal's_ballistic_conductance_per_fOhm_m2": 1.13, "percent_of_channels_reflected": 12.7, "program's_estimate_of_the_k_sum's_error_in_the_conductance_percent": 0.3}}, "clean_boundary's_specific_resistance_fOhm_m2": {"r²SCAN": 0.065, "PBEsol": 0.0651, "LAK": 0.067}, "added_resistance_fOhm_m2": {"r²SCAN": 0.0571, "PBEsol": 0.0529, "LAK": 0.061}, "added_as_percent_of_the_clean": {"r²SCAN": 88, "PBEsol": 81, "LAK": 91}, "agreement": "All 3 methods with a value have it raise the resistance, by 81% to 91%.", "in_r²SCAN": {"guest's_neighbours_within_1.25_times_its_shortest_bonds_A": {"Cu": [2.36, 2.47, 2.48, 2.48, 2.5, 2.5, 2.52, 2.52, 2.56, 2.59, 2.59]}, "widening_over_the_clean_boundary_A": 0.02, "grains'_slide_from_the_start_A": 0.0, "largest_change_in_a_distance_under_3.5_A_from_the_start_A": 0.01, "guest's_Bader_charge_e": 0.13}, "notes_on_the_results": {"doubts": ["In r²SCAN and PBEsol and LAK this cell or the clean one lacks the second, refined self-consistent run, so their difference is less sure."]}}, {"guests_per_nm2": 3.14, "guests'_spacing_along_their_rows_and_between_those_A": [5.7, 5.6], "doubts": ["Some of these results are doubtful; see the notes after them."], "results": {"r²SCAN": {"specific_resistance_fOhm_m2": 0.202, "conductance_per_fOhm_m2": 0.9225, "perfect_crystal's_ballistic_conductance_per_fOhm_m2": 1.13, "percent_of_channels_reflected": 18.7, "program's_estimate_of_the_k_sum's_error_in_the_conductance_percent": 0.4}, "PBEsol": {"specific_resistance_fOhm_m2": 0.194, "conductance_per_fOhm_m2": 0.9311, "perfect_crystal's_ballistic_conductance_per_fOhm_m2": 1.14, "percent_of_channels_reflected": 18.1, "program's_estimate_of_the_k_sum's_error_in_the_conductance_percent": 0.4}, "LAK": {"specific_resistance_fOhm_m2": 0.215, "conductance_per_fOhm_m2": 0.9108, "perfect_crystal's_ballistic_conductance_per_fOhm_m2": 1.13, "percent_of_channels_reflected": 19.5, "program's_estimate_of_the_k_sum's_error_in_the_conductance_percent": 0.3}}, "clean_boundary's_specific_resistance_fOhm_m2": {"r²SCAN": 0.065, "PBEsol": 0.0651, "LAK": 0.067}, "added_resistance_fOhm_m2": {"r²SCAN": 0.137, "PBEsol": 0.129, "LAK": 0.148}, "added_as_percent_of_the_clean": {"r²SCAN": 211, "PBEsol": 198, "LAK": 220}, "agreement": "All 3 methods with a value have it raise the resistance, by 198% to 220%.", "in_r²SCAN": {"guest's_neighbours_within_1.25_times_its_shortest_bonds_A": {"Cu": [2.37, 2.47, 2.48, 2.48, 2.48, 2.48, 2.53, 2.53, 2.56, 2.58, 2.58]}, "widening_over_the_clean_boundary_A": 0.0, "grains'_slide_from_the_start_A": 0.01, "largest_change_in_a_distance_under_3.5_A_from_the_start_A": 0.07, "guest's_Bader_charge_e": 0.13}, "notes_on_the_results": {"doubts": ["In r²SCAN and PBEsol and LAK this cell or the clean one lacks the second, refined self-consistent run, so their difference is less sure."]}}, {"guests_per_nm2": 4.72, "guests'_spacing_along_their_rows_and_between_those_A": [4.4, 4.8], "doubts": ["Some of these results are doubtful; see the notes after them."], "results": {"r²SCAN": {"specific_resistance_fOhm_m2": 0.256, "conductance_per_fOhm_m2": 0.8791, "perfect_crystal's_ballistic_conductance_per_fOhm_m2": 1.13, "percent_of_channels_reflected": 22.5, "program's_estimate_of_the_k_sum's_error_in_the_conductance_percent": 0.3}, "PBEsol": {"specific_resistance_fOhm_m2": 0.245, "conductance_per_fOhm_m2": 0.8887, "perfect_crystal's_ballistic_conductance_per_fOhm_m2": 1.14, "percent_of_channels_reflected": 21.8, "program's_estimate_of_the_k_sum's_error_in_the_conductance_percent": 0.2}, "LAK": {"specific_resistance_fOhm_m2": 0.272, "conductance_per_fOhm_m2": 0.865, "perfect_crystal's_ballistic_conductance_per_fOhm_m2": 1.13, "percent_of_channels_reflected": 23.6, "program's_estimate_of_the_k_sum's_error_in_the_conductance_percent": 0.3}}, "clean_boundary's_specific_resistance_fOhm_m2": {"r²SCAN": 0.065, "PBEsol": 0.0651, "LAK": 0.067}, "added_resistance_fOhm_m2": {"r²SCAN": 0.191, "PBEsol": 0.18, "LAK": 0.205}, "added_as_percent_of_the_clean": {"r²SCAN": 293, "PBEsol": 276, "LAK": 306}, "agreement": "All 3 methods with a value have it raise the resistance, by 276% to 306%.", "in_r²SCAN": {"guest's_neighbours_within_1.25_times_its_shortest_bonds_A": {"Cu": [2.37, 2.48, 2.48, 2.48, 2.49, 2.5, 2.53, 2.53, 2.55, 2.59, 2.6]}, "widening_over_the_clean_boundary_A": 0.04, "grains'_slide_from_the_start_A": 0.05, "largest_change_in_a_distance_under_3.5_A_from_the_start_A": 0.1, "guest's_Bader_charge_e": 0.11}, "notes_on_the_results": {"doubts": ["In r²SCAN and PBEsol and LAK this cell or the clean one lacks the second, refined self-consistent run, so their difference is less sure."]}}], "the_boundary": {"about": "In r²SCAN, for the clean boundary in the periodic bicrystal. A bond joins atoms within 3.05 Å. An atom is disturbed if its neighbours lie, as a root mean square, over a tenth of the shortest bond from their places in either grain.", "lattice_constants_A": [3.576, 3.576, 3.576], "energy_J_m2": 0.348, "excess_volume_A3_per_A2": 0.14, "repeat's_area_A2": 10.6, "the_boundary's_plane_is": "a mirror", "disturbed_atoms_per_nm2": 28.3, "net_bonds_missing_per_nm2": 9.4, "shortest_distances_A": {"bicrystal": {"Cu–Cu": 2.39}, "bulk": {"Cu–Cu": 2.53}}}, "structure_at_4.72_guests_per_nm2": {"guest's_place_among_the_atoms_between_counted_from_0": 14, "repeat_in_the_plane_A": [[5.0567, 0.0, 0.0], [-1.2642, 4.1928, 0.0]], "lower_crystal": {"fills_the_heights_below_A": 2.771, "vectors_A": [[-2.5284, 0.0, 0.0], [1.2642, -4.1928, 0.0], [1.2642, -1.9058, 1.0781]], "atoms_A": [["Cu", 4.43, 0.957, 5.466]]}, "atoms_between_A": [["Cu", 3.165, 0.575, 3.306], ["Cu", 0.637, 0.575, 3.304], ["Cu", 3.166, 2.862, 4.39], ["Cu", 0.635, 2.862, 4.389], ["Cu", 4.43, 0.956, 5.463], ["Cu", 1.898, 0.956, 5.458], ["Cu", 1.896, 3.244, 6.542], ["Cu", -0.627, 3.246, 6.551], ["Cu", 3.162, 1.345, 7.609], ["Cu", 0.636, 1.338, 7.635], ["Cu", 3.157, 3.611, 8.704], ["Cu", 0.634, 3.617, 8.714], ["Cu", 4.422, 1.682, 9.817], ["Cu", 1.9, 1.711, 9.832], ["Si", 1.892, 3.985, 10.814], ["Cu", -0.637, 3.994, 10.851], ["Cu", 3.173, 2.086, 12.027], ["Cu", 0.643, 2.143, 12.061], ["Cu", 1.928, 4.033, 13.186], ["Cu", -0.611, 4.043, 13.264], ["Cu", 4.439, 1.765, 14.26], ["Cu", 1.921, 1.758, 14.268], ["Cu", 0.662, 3.666, 15.374], ["Cu", 3.174, 3.671, 15.376], ["Cu", 0.651, 1.383, 16.435], ["Cu", 3.181, 1.386, 16.439], ["Cu", -0.612, 3.285, 17.52], ["Cu", 1.916, 3.285, 17.526], ["Cu", 1.915, 0.999, 18.599], ["Cu", 4.444, 0.999, 18.602], ["Cu", 0.65, 2.906, 19.676], ["Cu", 3.18, 2.906, 19.676], ["Cu", 0.651, 0.62, 20.758], ["Cu", 3.179, 0.62, 20.758]], "upper_crystal": {"fills_the_heights_above_A": 21.294, "vectors_A": [[2.5284, 0.0, 0.0], [-1.2642, 4.1928, 0.0], [-1.2642, 1.9058, 1.0781]], "atoms_A": [["Cu", 1.914, 3.288, 17.52]]}}, "run_times": ["r²SCAN relaxation between two leads, in our DFT code (29 atoms): 22 s on 16 vCPUs (AMD EPYC).", "r²SCAN relaxation of a bicrystal and its third vector, in our DFT code (176 atoms): 137 s on 32 vCPUs (AMD EPYC).", "r²SCAN relaxation of a bicrystal and its third vector, in our DFT code (176 atoms): 11 s on one H200.", "r²SCAN relaxation between two leads, in our DFT code, 3 runs (58 to 232 atoms): 44 to 236 s each on 32 vCPUs (AMD EPYC).", "r²SCAN transmission in our DFT code (360 atoms): 767 s on one H100.", "PBEsol transmission in our DFT code (360 atoms): 615 s on one H100.", "LAK transmission in our DFT code (360 atoms): 850 s on one H100.", "r²SCAN transmission in our DFT code (45 atoms): 321 s on 16 vCPUs (AMD EPYC).", "PBEsol transmission in our DFT code (45 atoms): 476 s on 16 vCPUs (Intel Xeon).", "LAK transmission in our DFT code (45 atoms): 633 s on 16 vCPUs (AMD EPYC).", "r²SCAN relaxation of a bicrystal and its third vector, in our DFT code, 4 runs (44 to 66 atoms): 45 to 118 s each on 16 vCPUs (AMD EPYC, Intel Xeon).", "r²SCAN transmission in our DFT code, 2 runs (90 to 135 atoms): 802 to 1,454 s each on 32 vCPUs (AMD EPYC, Intel Xeon).", "PBEsol transmission in our DFT code, 2 runs (90 to 135 atoms): 1,491 to 2,424 s each on 32 vCPUs (AMD EPYC, Intel Xeon).", "LAK transmission in our DFT code, 2 runs (90 to 135 atoms): 904 to 4,985 s each on 32 vCPUs (AMD EPYC, Intel Xeon)."]}